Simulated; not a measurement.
{"formula": "La5Ag2Ga2", "space_group": "Cmce", "property": "Bader charges", "method": {"name": "r²SCAN, with Bader's analysis of the density", "program": "our DFT code", "known_error": "In our tests on over 100 crystals, our DFT code's and VASP's mean charges of an element differed by 0.01 e in the median, and by about 0.3 e at most, in perchlorates, where our DFT code's match a calculation with all the electrons."}, "notes": ["Sites are numbered by element in the order of the structure's list, and are given only where an element's atoms differ by 0.05 e or more.", "A Bader charge is not an oxidation state: in a salt it's usually smaller, and in an alloy it also counts how the atoms share the space.", "Our own script averages the atoms' charges, and gives any maximum of the density on a bond between two like atoms of a non-metal or metalloid to those atoms.", "Electrons between the atoms, as in an electride, count as an atom's unless the density has a maximum there."], "values": {"mean_charges_e": {"La": 1.2, "Ag": -1.48, "Ga": -1.51}, "charges_of_unlike_sites_e": {"La1": 1.05, "La2": 1.23}, "mean_basin_volumes_Å3": {"La": 26.9, "Ag": 35.5, "Ga": 30.9}}, "structure": {"cell": {"a": 16.81, "b": 7.999, "c": 7.944}, "sites": [["La", "4a", 0, 0, 0], ["La", "16g", 0.1373, 0.1816, 0.3226], ["Ag", "8d", 0.213, 0, 0], ["Ga", "8f", 0, 0.1144, 0.6134]], "relaxed_in": "r²SCAN", "starting_structure": "a calculated one from the Alexandria database"}, "ground_state": {"method": "r²SCAN", "program": "our DFT code", "energy_above_hull_meV_per_atom": 50, "magnetic_order": "none"}, "run_times": {"this_property": ["Our DFT code, r²SCAN single point with Bader charges (18 atoms, 200 k-points): 53 s on 16 vCPUs (Intel Xeon)."]}}